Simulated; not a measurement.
{"formula": "Cs2KYbBr6", "space_group": "Fm-3m", "property": "electric field gradients and quadrupole couplings", "method": {"name": "r²SCAN+rVV10", "program": "dft", "known_error": "In our tests on 74 crystals, none a known magnet or with a U, 83 quadrupole couplings lay typically 10% from the measured ones, but small ones can be far off, and in four salts with nearly degenerate d orbitals Fe's Mössbauer splittings were mostly 1.6 to 3 times too large."}, "notes": ["The gradients are for atoms at rest. Vzz is the tensor's principal value of largest size. A coupling is the size of eQVzz/h, for the isotope's tabulated quadrupole moment Q (Stone, IAEA, INDC(NDS)-0833, 2021).", "Spin–orbit coupling is left out, which can move the gradients at and beside Yb. In our tests it moved some heavy elements' by next to nothing, and Bi's in Bi₂Se₃ by over half.", "The gradients are those of the magnetic state, whose order, uneven filling of the orbitals or slight distortion can give a site a gradient or an asymmetry that the structure's symmetry forbids. Where it makes a site's atoms differ, the largest is given. An NQR line leaves out the hyperfine field of that order, which would split it.", "The remaining notes are on the crystal's structure and ground state.", "r²SCAN binds trivalent Yb too weakly, by about 0.6 eV for each Yb atom beyond its usual error, and divalent YbCl₂ by 0.4, in our tests against measurement. It also puts Yb's filled 4f levels too high, which narrows the gap of a compound of divalent Yb or closes it.", "Beside the open 4f shell of trivalent Ce, Eu or Yb, the gap in r²SCAN+rVV10 usually opens at the 4f levels, and was 4 to 8 times too narrow in our tests on five oxides.", "r²SCAN+rVV10 can choose the wrong magnetic order, or give one to a crystal that really has none."], "caution": "The crystal's structure or ground state is in some doubt; see the notes after the results.", "values": {"sites": {"Cs": {"Vzz_1e21_V_per_m2": -0.138, "asymmetry": 0.0, "isotope": "133Cs", "quadrupole_coupling_size_MHz": 0.011, "highest_NQR_line_MHz": 0.002}, "K": {"Vzz_1e21_V_per_m2": 0.014, "asymmetry": 0.0, "isotope": "39K", "quadrupole_coupling_size_MHz": 0.02, "highest_NQR_line_MHz": 0.01}, "Yb": {"Vzz_1e21_V_per_m2": null}, "Br": {"Vzz_1e21_V_per_m2": 7.6, "asymmetry": 0.25, "Vzz_axis": "along its bonds to K and Yb", "isotope": "79Br", "quadrupole_coupling_size_MHz": 56.7, "highest_NQR_line_MHz": 28.7}}}, "structure": {"cell": {"a": 11.562}, "sites": [["Cs", "8c", 0.25, 0.25, 0.25], ["K", "4a", 0, 0, 0], ["Yb", "4b", 0.5, 0.5, 0.5], ["Br", "24e", 0.2639, 0, 0]], "relaxed_in": "r²SCAN+rVV10", "starting_structure": "a guess, made by putting other elements into another crystal's structure, and relaxing or resizing it with learned potentials"}, "ground_state": {"method": "r²SCAN+rVV10", "program": "dft", "energy_above_hull_meV_per_atom": 21, "magnetic_order": "antiferromagnetic", "kind_of_order_is_decided_in_this_method": false}, "notes_on_the_results": {"notes": ["In 10²¹ V/m², Vzz comes out as −1.11 (asymmetry 0.00) at Yb. That isn't given as a value, since the f shell may be partly filled, and this calculation can't be relied on for which of its orbitals are filled.", "By Löwdin's projections, Br's p orbital along the axis of Vzz holds 1.79 electrons, and the two across it 1.84 each on average. These counts move charge from anions to cations, so they compare only between sites with like neighbours, and to about 0.03 electron. In our tests an imbalance of under 0.2 electron followed the gradient poorly.", "The remaining notes are on the crystal's structure and ground state.", "The magnetic order is undecided, since the lowest states are too close to rank with confidence. The spins lie 8.1 Å or more apart and hardly couple, so they would be paramagnetic at all but the lowest temperatures.", "A distortion to a lower symmetry strains the crystal by up to 0.9% and shifts atoms by up to 0.01 Å, which is averaged out in the structure that is given."]}, "run_times": {"this_property": ["r²SCAN+rVV10 single point with electric field gradients (20 atoms, 64 k-points, spin-polarised): 45 s on 16 vCPUs (Intel Xeon).", "r²SCAN+rVV10 single point (20 atoms, 64 k-points, spin-polarised): 45 s on 16 vCPUs (Intel Xeon).", "Together these used 24 vCPU-minutes."]}}